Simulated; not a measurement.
{"formula": "MnGa2I6Cl2", "space_group": "C2/m", "property": "effective masses", "method": {"name": "r²SCAN+U+rVV10 without spin–orbit coupling or phonons, as the bare bands' conductivity masses, averaged over each edge's carriers at 300 K", "program": "The DFT code and BoltzTraP2 26.3.1", "known_error": "We have no test on magnets, whose masses depend strongly on the functional and the U."}, "notes": ["A carrier's mass is the harmonic mean over directions.", "The distance to the next band is the least at one k-point, among the states within 0.1 eV of the edge.", "Spin–orbit coupling on its heavy atoms can change the masses markedly.", "The moments are held in their order, which a real crystal may have lost at 300 K. Another order, even of nearly the same energy, can halve or double a heavy mass.", "These masses can depend strongly on the U, and with the same U two codes differed by a quarter in one of our tests. Real carriers in such a crystal may hop as small polarons, which are left out.", "The remaining notes are on the crystal's structure and ground state.", "In our tests on five chlorides and bromides, the gap in r²SCAN with a U was up to 1.5 eV too narrow.", "With spin–orbit coupling a gap in r²SCAN+U+rVV10 is usually too narrow, so it needn't be nearer the real one than the gap without.", "r²SCAN+U+rVV10 can choose the wrong magnetic order, or give one to a crystal that really has none."], "caution": "The crystal's structure or ground state is in some doubt; see the notes after the results.", "structure": {"cell": {"a": 12.976, "b": 9.809, "c": 6.333, "beta": 97.61}, "sites": [["Mn", "2a", 0, 0, 0], ["Ga", "4i", 0.1966, 0, 0.6339], ["I", "4i", 0.3894, 0, 0.7365], ["I", "8j", 0.1054, 0.2064, 0.7767], ["Cl", "4i", 0.1676, 0, 0.2766]], "relaxed_in": "r²SCAN+U+rVV10 (U = 1.7 eV on Mn)", "starting_structure": "a calculated one from the Open Quantum Materials Database"}, "values": {"electron_mass_mₑ": 0.76, "electron_masses_by_direction_mₑ": {"at 5° from the normal to the bc plane": 0.52, "along b": 0.68, "at 5° from c": 1.8}, "electron_density_of_states_mass_mₑ": 0.84, "effective_density_of_conduction_states_at_300_K_per_cm3": 1.9e+19, "distance_to_the_next_conduction_band_of_its_spin_eV": 0.33, "hole_mass_mₑ": 2.8, "hole_masses_by_direction_mₑ": {"at 19° from [10−1]": 1.8, "along b": 2.5, "at 19° from [101]": 8.8}, "hole_density_of_states_mass_mₑ": 2.9, "effective_density_of_valence_states_at_300_K_per_cm3": 1.2e+20, "distance_to_the_next_valence_band_of_its_spin_eV": 0.02}, "ground_state": {"method": "r²SCAN+U+rVV10", "program": "dft", "energy_above_hull_meV_per_atom": 25, "magnetic_order": "antiferromagnetic", "kind_of_order_is_decided_in_this_method": false}, "notes_on_the_results": {"notes": ["The magnetic cell is twice as large as the crystal's primitive cell. That folds the bands, so the next band can be the same one, brought from another wavevector.", "The remaining notes are on the crystal's structure and ground state.", "The magnetic order is undecided, since the lowest states are too close to rank with confidence.", "The ground state's band edges weren't searched for again with spin–orbit coupling, so its gap with that may be too wide."]}, "run_times": {"this_property": ["r²SCAN+U+rVV10 single point with band energies, 5 runs (22 atoms, 48 k-points, spin-polarised): from 70 s (bands at 28 k-points) to 8.5 min (bands at 259 k-points) on 16 vCPUs (Intel Xeon), summing to 26 min.", "BoltzTraP2, band interpolation and Boltzmann transport (22 atoms, 22 bands, 448 irreducible k-points): 9 s on 4 vCPUs (AMD EPYC).", "Together these used 7.1 vCPU-hours."]}}